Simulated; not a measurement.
{"formula": "Ca9Al4", "space_group": "I4/m", "property": "relaxed structure and formation energy", "method": {"name": "r²SCAN", "program": "dft", "known_error": "On alloys and other crystals with few anions or none in our tests, it missed measured formation enthalpies by 0.05 eV per atom and volumes by 1.5% on average. Its competing phases and elements may have used any of our builds. Put on one zero, their energies agreed within 0.13 meV per atom in nine of ten, but about one magnetic run in fifty ended in another state."}, "notes": ["A learned potential took the relaxation's first steps, and DFT finished it. No distortion of lower symmetry was looked for, except any that an order of spins or orbitals brings, so the crystal may be unstable against one.", "The hull is built from a list of measured and predicted phases of these elements, in the same method. Most of those were relaxed by a learned potential and then loosely by DFT, which in a few left the potential's cell as it was.", "The states at the Fermi level are averaged over about 0.1 eV.", "A label such as Ca1 counts that element's sites, in the structure's order.", "The formation energy is relative to fcc Ca and fcc Al.", "Our list of phases has no other structure of this formula, so none was compared."], "caution": "Some of these results are doubtful; see the notes after them.", "values": {"formation_energy_eV_per_atom": -0.164, "energy_above_hull_meV_per_atom": 37, "cohesive_energy_eV_per_atom": 2.71, "band_gap_eV": 0.0, "states_at_fermi_level_per_eV_per_atom": 0.78, "unenhanced_sommerfeld_coefficient_mJ_per_K2_per_mol_of_atoms": 1.83, "density_g_per_cm3": 1.9, "volume_Å3_per_atom": 31.54, "magnetic_order": "antiferromagnetic", "kind_of_order_is_decided_in_this_method": true, "net_moment_μB_per_formula_unit": 0.0, "dimensions_of_bonding": 3, "is_polar": false, "nearest_neighbours_Å": {"Ca–Al": 3.17}, "neighbours": {"Ca1": "4 Al at 3.19 Å and 8 Ca at 3.77 Å [cuboctahedron]", "Ca2": "4 Al (1 at 3.17, 2 at 3.26 and 1 at 3.81 Å) and 9 Ca at 3.56 to 4.10 Å", "Ca3": "5 Al (1 at 3.29, 2 at 3.32 and 2 at 3.72 Å) and 8 Ca at 3.56 to 3.78 Å", "Al": "10 Ca at 3.17 to 3.81 Å"}, "lowest_mixture_of_other_formulas": [{"formula": "Ca8Al3", "space_group": "P-1", "share_of_atoms": 0.876, "formation_energy_eV_per_atom": -0.185, "structure_is_from": "the Materials Project"}, {"formula": "Ca4Al5", "space_group": "P6_3/mmc", "share_of_atoms": 0.124, "formation_energy_eV_per_atom": -0.315, "structure_is_by_analogy": true}], "energy_above_that_mixture_meV_per_atom": 37}, "structure": {"cell": {"a": 12.413, "c": 5.323}, "sites": [["Ca", "2a", 0, 0, 0], ["Ca", "8h", 0.1129, 0.3793, 0], ["Ca", "8h", 0.3115, 0.6045, 0], ["Al", "8h", 0.0989, 0.7629, 0]], "relaxed_in": "r²SCAN", "before_relaxation": {"source": "a guess, made by putting other elements into a structure that a learned potential had relaxed, and scaling its cell", "space_group": "I4/m", "cell": {"a": 12.383, "c": 5.268}, "sites": [["Ca", "2a", 0, 0, 0], ["Ca", "8h", 0.1106, 0.3825, 0], ["Ca", "8h", 0.3123, 0.6106, 0], ["Al", "8h", 0.0955, 0.763, 0]]}}, "notes_on_the_results": {"notes": ["Only some starts reach its moments, and DFT often gives such a metal moments that the real one lacks, so this one's may not be real."]}, "run_times": {"relaxation_and_ground_state": ["The learned potential PET-MAD, first guess at the structure, which DFT may not use (13 atoms): 15 s on 4 vCPUs (AMD EPYC).", "r²SCAN single point, 6 runs (13 atoms): from 8 s (81 k-points, light settings) to 31 s (24 k-points, spin-polarised) on 4 vCPUs (AMD EPYC), summing to 1.9 min.", "r²SCAN single point, 8 runs: from 10 s (13 atoms, 320 k-points) to 60 s (26 atoms, 160 k-points, spin-polarised) on 16 vCPUs, summing to 3.1 min.", "r²SCAN relaxation (13 atoms, 160 k-points, 5 steps): 16 s on 16 vCPUs (AMD EPYC).", "r²SCAN single point with band energies (26 atoms, 160 k-points, bands at 62 k-points, spin-polarised): 75 s on 16 vCPUs (AMD EPYC).", "Together these used 83 vCPU-minutes."]}}